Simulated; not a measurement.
{"formula": "YPtSn", "space_group": "P-62m", "property": "surface energy and work function", "of": {"face": "(0 0 0 1)", "terminations": ["Pt2Sn3, with Y3Pt at 2.01 Å beneath it as cut", "Y3Pt, with Pt2Sn3 at 2.01 Å beneath it as cut"]}, "method": {"name": "r²SCAN on a slab", "program": "dft", "known_error": "In our r²SCAN tests, work functions were 0.2 eV too low on average and up to 0.7 (37 faces of 16 crystals), and five elements' mean surface energies within 21% of measurement; compounds' are untested."}, "notes": ["The surface stress is rough: in our test on one face of a metal, it went from 0.8 to 1.9 N/m with the mesh and the thickness.", "The cut breaks 18.6 Y–Sn (3.22 to 3.33 Å), 12.4 Y–Pt (3.03 Å) and 6.2 Pt–Sn (2.79 Å) bonds per nm², for the two new faces together.", "The slab's two sides differ, so its energy and stress are their means, and any pair of numbers is in the order of the terminations.", "The slab is bare and stoichiometric. A learned potential (PET-OMat) chose its cut and starting positions, from which r²SCAN relaxed it, with its middle held. A reconstruction may have been missed, and no other thickness was tried.", "The values leave out spin–orbit coupling."], "structure": {"cell": {"a": 7.483, "c": 4.017}, "sites": [["Y", "3f", 0.4052, 0, 0], ["Pt", "1a", 0, 0, 0], ["Pt", "2d", "1/3", "2/3", 0.5], ["Sn", "3g", 0.7413, 0, 0.5]], "relaxed_in": "r²SCAN", "starting_structure": "a calculated one from the Open Quantum Materials Database", "slab": {"atoms": 27, "thickness_A": 12.1, "surface_cell": {"a": 7.48, "b": 7.48, "gamma": 120.0}}}, "values": {"mean_surface_energy_J_per_m2": 1.51, "work_function_eV": [4.76, 3.15], "mean_tensile_surface_stress_averaged_over_directions_N_per_m": 0.9, "outer_atoms_move_out_from_slab_middle_A": [{"Pt": -0.27, "Sn": 0.16}, {"Y": -0.12, "Pt": -0.22}]}, "ground_state": {"method": "r²SCAN", "program": "dft", "energy_above_hull_meV_per_atom": 0, "magnetic_order": "none"}, "run_times": {"this_property": ["The learned potential PET-OMat, first guess at the structure, which DFT may not use (9 atoms): 8 s on 4 vCPUs (Intel Xeon).", "The learned potential PET-OMat, screening and relaxations of candidate slabs, 3 runs (at most 112 atoms): from 23 s (1 face) to 2.0 min (11 faces) on 16 vCPUs (Intel Xeon), summing to 2.8 min.", "r²SCAN relaxation in a fixed cell, 3 runs (cell with vacuum): from 35 s (18 atoms, 45 k-points, 4 steps) to 82 s (36 atoms, 25 k-points, 6 steps) on 16 vCPUs (AMD EPYC), summing to 2.6 min.", "r²SCAN single point, 3 runs (cell with vacuum): from 35 s (18 atoms, 112 k-points) to 89 s (36 atoms, 49 k-points) on 16 vCPUs (AMD EPYC), summing to 2.9 min.", "r²SCAN single point, 3 runs (9 atoms): from 41 s (1,088 k-points) to 2.5 min (1,176 k-points) on 4 vCPUs (AMD EPYC), summing to 5.5 min.", "Together these used 2.6 vCPU-hours.", "These runs were for 3 cuts of its faces together."]}}